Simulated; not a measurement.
{"formula": "Sc2CuAl3", "space_group": "Pmm2", "property": "optical response and colour of a metal", "method": {"name": "r²SCAN", "program": "dft", "known_error": "In our tests on 21 metals, its reflectance near 633 nm missed the measured one by 4 percentage points in the median, but by 19 to 28 in copper, TiN and AuAl₂, and in an earlier test by 38 in VN."}, "notes": ["The spectrum is that of independent particles, without local fields or spin–orbit coupling. The free electrons' damping isn't calculated, but taken as 0.1 eV. The transitions between bands are smeared by 0.1 eV, and their lifetimes, which would smooth peaks and dips, are left out.", "A reflectance is a flat surface's at normal incidence, and the colour is that of its mirror reflection in daylight. They and ε are means over polarisations. The film is free-standing and has that mean ε, and the sunlight is AM1.5G. The sphere is far smaller than the wavelength, and a value for a range is a mean over photon energy. The dip is the lowest clear local minimum from 390 to 750 nm, and its place is only rough.", "The lowest plasmon is taken as the first energy at which ε₁ rises through zero with an ε₂ under 2, or under 5 if that zero is sharp. The strongest peak of energy loss can lie far higher. Over 8 eV ε₁ often grazes zero, so the plasmon can be many eV wide, and another zero could have counted. Its energy hasn't been tested against measurement."], "caution": "The crystal's structure or ground state is in some doubt; see the notes after the results.", "structure": {"cell": {"a": 3.192, "b": 4.373, "c": 7.568}, "sites": [["Sc", "1a", 0, 0, 0], ["Sc", "1b", 0, 0.5, 0.4955], ["Cu", "1c", 0.5, 0, 0.3274], ["Al", "1c", 0.5, 0, 0.6516], ["Al", "1d", 0.5, 0.5, 0.1742], ["Al", "1d", 0.5, 0.5, 0.832]], "relaxed_in": "r²SCAN", "starting_structure": "a guess, made by putting other elements into another crystal's structure, and relaxing or resizing it with learned potentials"}, "values": {"unscreened_plasma_energy_of_free_electrons_eV": 4.27, "least_unscreened_plasma_energy_over_polarisations_eV": 3.72, "polarisation_of_plasmon_and_onset": "along a", "lowest_plasmon_eV": 14.48, "interband_onset_eV": null, "reflectance_percent": {"450 nm": 43, "550 nm": 47, "633 nm": 56, "650 nm": 57}, "permittivity_at_633_nm": {"ε1": -4.1, "ε2": 15}, "dip_in_reflectance": {"wavelength_nm": 400, "reflectance_percent": 41}, "interband_ε2": {"0.5 eV": 42, "0.75 eV": 37, "1 eV": 28, "1.25 eV": 26, "1.5 eV": 25, "2 eV": 14, "3 eV": 12, "5 eV": 11}, "plasmonic_quality_−ε1/ε2_at_633_nm": 0.28, "colour_CIELAB": {"L*": 75, "a*": 4, "b*": 6, "C*": 7}, "sunlight_absorbed_by_an_opaque_piece_percent": 43, "daylight_through_a_10_nm_film_percent": 34, "width_of_hyperbolic_range_eV": 0.0, "absorption_of_a_small_sphere_in_water_um2_per_um3": {"400 to 700 nm": 18, "700 to 1350 nm": 5.4}, "mean_interband_ε2_from_800_to_2500_nm": 32}, "ground_state": {"method": "r²SCAN", "program": "dft", "energy_above_hull_meV_per_atom": 51, "magnetic_order": "none"}, "notes_on_the_results": {"notes": ["The free electrons' plasma energy is 4.27 eV (5.1 along a, 3.8 along b and 3.7 along c). The plasmon is given for light polarised along a, where the crystal conducts best. That polarisation's ε₁ first rises through zero at 2.72 eV, but with an ε₂ of 9.2 that is too damped to count as a plasmon. The lowest zero that is sharp, or has little loss, is the plasmon at 14.48 eV.", "Up to 8 eV, the mean ε₂ of the transitions between bands has a local peak of 16 at 3.7 eV. For light polarised along a, the ε₂ of the transitions between bands is already over 1 at 0.3 eV, the lowest energy that is looked at, so no onset is given. A clear window, in which it stays under 1 just above the plasmon, is looked for only where the plasmon lies under 5 eV.", "At 633 nm, by axis, ε is −9.2 + 13i along a, −2.0 + 15i along b and −1.3 + 16i along c. Depending on the polarisation, it reflects 64% along a, 52% along b and 52% along c, a contrast of 13 points by the unrounded values.", "The absorption of a small sphere of it in water has no strong, clear peak between 0.5 and 5 eV, but rises to 49 μm² per μm³ by 5 eV. The sphere's plasmon needs ε₁ near −3.5 and a small ε₂.", "From 2.06 eV to 2.72 eV, ε₁ is negative for one polarisation and positive for another, and that is the widest of several such stretches. But to count as hyperbolic it has to be larger in size than ε₂ in both, and no such range is 0.05 eV wide. Within that stretch it comes nearest at 2.36 eV, where ε is −2.8 + 9.7i along a, 2.1 + 14i along b and 3.6 + 14i along c.", "The remaining notes are on the crystal's structure and ground state.", "The crystal lies 51 meV per atom above another structure of this formula, one from our own calculations in space group R-3m."]}, "run_times": {"this_property": ["r²SCAN single point with independent-particle optics (6 atoms, 560 k-points, 280-point k-mesh for the optics, 69 bands, k·p interpolation between the k-points): 32 s on 4 vCPUs (AMD EPYC)."]}}